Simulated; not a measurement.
{"formula": "Fe2NbSn", "space_group": "Fm-3m", "property": "altermagnetism and spin splitting", "method": {"name": "r²SCAN", "program": "dft", "known_error": "Its classing of a given order agreed with a second analysis for all 137 antiferromagnets in our tests, so it is as sure as the calculated order and structure."}, "notes": ["The values leave out spin–orbit coupling.", "The remaining notes are on the crystal's structure and ground state.", "r²SCAN puts the magnetic metals Cr, Fe and Co too low in energy beside many of their compounds, so one that has been made can seem unstable, most of all where that element is among its competing phases.", "r²SCAN can give a metal moments that are too large, or that the real one lacks, and can choose the wrong order."], "caution": "The crystal's structure or ground state is in some doubt; see the notes after the results.", "values": {"is_altermagnet": false, "largest_spin_moment_within_a_sphere_μB": 2.14}, "structure": {"cell": {"a": 6.205}, "sites": [["Fe", "8c", 0.25, 0.25, 0.25], ["Nb", "4a", 0, 0, 0], ["Sn", "4b", 0.5, 0.5, 0.5]], "relaxed_in": "r²SCAN", "starting_structure": "a calculated one from the Alexandria database"}, "ground_state": {"method": "r²SCAN", "program": "dft", "energy_above_hull_meV_per_atom": 66, "magnetic_order": "antiferromagnetic"}, "notes_on_the_results": {"notes": ["In the calculated order, spins are opposed in 1/3 of the Fe–Fe pairs at 3.10 Å and in 2/3 at 4.39 Å. The real crystal's pattern can be another.", "It isn't an altermagnet, since a translation takes one spin's atoms to the other's, which makes the two spins' bands the same at every k-point. None of the orders that were searched is one.", "The remaining notes are on the crystal's structure and ground state.", "In its magnetic order, a distortion strains the crystal by up to 1.7%, which is averaged out in the structure that is given."]}}